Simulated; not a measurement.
{"formula": "HfZrGa2", "space_group": "Amm2", "property": "plasma frequency and Fermi velocity", "method": {"name": "r²SCAN", "program": "The DFT code and BoltzTraP2 26.3.1", "known_error": "In our tests on 28 metals, its plasma frequencies missed the measured ones by 13% in the median and were mostly too high, most of all in the magnets Fe and FeSn, at 1.7 and 2.6 times the measured."}, "notes": ["BoltzTraP2 interpolated the bands from 440 irreducible k-points. The sums over the Fermi surface are at 300 K, without spin–orbit coupling. The plasma frequency is Drude's, unscreened. All electrons are taken to have one mean free path λ, which isn't calculated. Correlations that make electrons heavier are left out."], "values": {"plasma_frequency_eV": 4.23, "rms_fermi_velocity_1e5_m_per_s": 5.14, "resistivity_times_mean_free_path_1e-16_ohm_m2": 14.4, "lowest_plasma_frequency_eV": 3.04, "highest_plasma_frequency_eV": 5.62, "resistivity_times_mean_free_path_along_best_axis_1e-16_ohm_m2": 7.78, "resistivity_times_mean_free_path_along_worst_axis_1e-16_ohm_m2": 31.3}, "structure": {"cell": {"a": 3.797, "b": 3.918, "c": 10.134}, "sites": [["Hf", "2a", 0, 0, 0], ["Zr", "2b", 0.5, 0, 0.286], ["Ga", "2a", 0, 0, 0.7243], ["Ga", "2b", 0.5, 0, 0.5617]], "relaxed_in": "r²SCAN", "starting_structure": "a calculated one from the Alexandria database"}, "ground_state": {"method": "r²SCAN", "program": "dft", "energy_above_hull_meV_per_atom": 1, "magnetic_order": "none"}, "notes_on_the_results": {"notes": ["The plasma frequency is 5.62 eV along a, 3.57 along c and 3.04 along b, with a root mean square of 4.23. On their own k-mesh, these sums have 0.49 states per eV and atom at the Fermi level.", "The resistivity times λ is 7.78 × 10⁻¹⁶ Ω m² along a, 21.2 along c and 31.3 along b, with a harmonic mean of 14.4."]}, "run_times": {"this_property": ["r²SCAN single point with band energies, 3 runs (4 atoms, 576 k-points): from 20 s (bands at 170 k-points) to 25 s (bands at 320 k-points) on 4 vCPUs (AMD EPYC), summing to 69 s.", "BoltzTraP2, band interpolation and Boltzmann transport, 2 runs (4 atoms, 3 bands): 4 s (170 irreducible k-points) and 4 s (440 irreducible k-points) on 4 vCPUs (AMD EPYC).", "Together these used 5.1 vCPU-minutes."]}}